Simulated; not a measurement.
{"formula": "Ag2MgTeSe4", "space_group": "Imma", "property": "band gap", "method": {"name": "HSE06, without phonons or spin–orbit coupling, but for the values that name the coupling", "program": "dft", "known_error": "In our tests HSE06 closed several narrow gaps, of up to 0.3 eV, and an optical one of 0.75 eV. A zero can also be false where the real crystal has a lower symmetry."}, "notes": ["The calculation keeps the crystal's symmetry, so it could miss a gap that needs orbitals or charges to order, or atoms to pair.", "The remaining notes are on the crystal's structure and ground state.", "r²SCAN puts Cu's and Ag's filled d levels too high, so such a compound's gap is typically 0.6 to 1.1 eV too narrow, and can close."], "values": {"band_gap_eV": 0.0, "band_gap_with_spin_orbit_eV": 0.0}, "structure": {"cell": {"a": 7.924, "b": 8.034, "c": 11.272}, "sites": [["Ag", "4a", 0, 0, 0], ["Ag", "4c", 0.25, 0.25, 0.25], ["Mg", "4d", 0.25, 0.25, 0.75], ["Te", "4b", 0, 0, 0.5], ["Se", "8h", 0, 0.0111, 0.7507], ["Se", "8i", 0.2453, 0.25, 0.9942]], "relaxed_in": "r²SCAN", "starting_structure": "a calculated one from the Alexandria database"}, "ground_state": {"method": "r²SCAN", "program": "dft", "energy_above_hull_meV_per_atom": 45, "band_gap_eV": 0.0, "band_gap_with_spin_orbit_eV": 0.0, "magnetic_order": "none"}, "notes_on_the_results": {"notes": ["When HSE06 is made self-consistent with spin–orbit coupling, there is still no gap."]}, "run_times": {"this_property": ["HSE06 single point with band energies (16 atoms, 48 k-points, bands at 2 k-points): 51 s on 16 vCPUs (AMD EPYC).", "HSE06 single point (16 atoms, 48 k-points): 36 s on 16 vCPUs (AMD EPYC).", "r²SCAN+SOC single point with band energies (16 atoms, 72 k-points, with a search for the band edges over many further k-points): 36 s on 16 vCPUs (AMD EPYC).", "HSE06+SOC single point (16 atoms, 48 k-points): 4.0 min on 32 vCPUs (AMD EPYC).", "Together these used 2.7 vCPU-hours."]}}